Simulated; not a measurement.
{"defect": "interstitial H", "place": "4.2 Å into the Ge from interface 2, Ge(001) under SiO₂", "stack": "SiO₂ on Ge(001)", "series": ["interstitial H in a stack of SiO₂ on Ge(001), by its depth at interface 2, Ge(001) under SiO₂"], "model": "The clean cell has 201 atoms and is 11.4 × 11.4 Å in the plane. It repeats 17 Å of Ge and 12 Å of amorphous SiO₂, with no vacuum. In the plane the Ge has r²SCAN's lattice constant (a = 5.677 Å). The film is one small, fully bonded network of about 2.2 g/cm³, which stands in for the glass. The channel's atoms with one, two and three bonds to O number 2, 5 and 0 at interface 1, and 2, 6 and 0 at interface 2. The cell is one of 48 networks that were annealed by switching bonds under a model of springs, with four H atoms on chosen sorts of site. The learned potential PET-MAD relaxed the lowest, and r²SCAN chose among eight for a low energy, a clean gap, a small field in the channel and a usual density. The cell was aged until 47 anneals and pushes with PET-MAD proposed nothing that r²SCAN put 0.01 eV lower. r²SCAN then relaxed its atoms and its period. A real interface has many local structures, and this is only one.", "method": "Plane-wave PAW DFT in our DFT code, with waves that fade out about a cutoff of 510 eV and end at 561, the one k-point (¼, ¼, ¼) and 0.01 eV of Gaussian smearing. The meta-GGA r²SCAN and the screened hybrid HSE06 each relaxed all the atoms, at a fixed lattice. The learned potential PET-MAD, which knows no charge, relaxed 64 starts near this site and proposed 18 forms. Rough neutral single points, and then the relaxed states' orbitals, suggested which charges could be stable with the Fermi level between about -0.2 and 1.2 eV on HSE06's scale below. No charge past ±4 was tried, nor past ±2 in a cell that differs from the clean one only by an O atom or an added H. r²SCAN relaxed the likeliest forms, and some that were built by rule, with the charge +1, 0 or −1. In each charge that it held, it also relaxed any new form among the lowest two that another learned potential found from those forms and 32 or more distortions. That search had two rounds, whose starts and forms are counted together, repeats included. The second had more and other distortions, and handed up to twice as many forms to r²SCAN. HSE06 relaxed the lowest of them and further starts, with the charge +1, 0 or −1. Each charge's lowest state was then solved again, in every functional, with a free spin and a search for lower electronic states. A charge counts only if it stays at the defect. Its periodic images are removed by this study's own solution of Komsa and Pasquarello's model, with a Gaussian charge and a fitted dipole between layers of calculated permittivity, lined up at the far atoms. As a check, HSE06 relaxed each state again in a cell of twice the area, without that search. A layer's band edges are calculated apart, in the same functional on a k-mesh, and lined up by the potential at its inner atoms. They are the bulk material's, and lack a thin layer's confinement, though a monolayer's are those of the lone sheet. A crystal's have r²SCAN's shift from spin–orbit coupling, which nothing else has, and a glass's lie in the tails of its bands. No energy has vibrations or temperature.", "known_errors": "Against 10 measured levels of dangling bonds at Si and SiC under SiO₂, HSE06 was 0.58 eV off on average (28% of the gap). That failed our check, as it did no better between like cases than predicting no change. On Si its +1/0 levels were on average 0.31 eV too low (28%), and its 0/−1 levels 0.13 eV too high (12%). On SiC those of a C adatom over a second-layer C, which may not be the measured centre, were 2.01 eV too high (62%). Against 46 measured levels of main-group defects in bulk crystals, placed in the middle of such stacks' channels, HSE06 gave a value for 43, and was 0.13 eV off on average (7% of the gap). That missed our marks, but beat predicting no change between like cases. Against 24 measured levels of transition metals placed likewise, HSE06 was 0.18 eV off on average (13% of the gap). That passed our check. Against 9 measured levels in insulators, which are less surely assigned, HSE06 gave a value for 7, and was 0.54 eV off on average (8% of the insulator's calculated gap), mostly too low. That missed our marks, but beat predicting no change between like cases. Against 36 measured valence offsets at insulators, HSE06 was 0.73 eV off on average (36% of their size), mostly too low. That missed our marks, but beat predicting no change between like cases. HSE06's isotropic hyperfine couplings were a median of 22% from 9 measured ones. That missed our marks, but beat predicting no change between like cases. A 4×4 k-mesh moved r²SCAN's formation energies of seven defects by up to 0.03 eV (about 1%) in a stack on Si that is 12 Å wide, and a Si vacancy's by 0.18 eV (about 5%) in one of 11 Å. The search for forms had one round unless the method says two, and it can miss a lower one, above all in a glass. After one round, a harder search put some charge over 0.1 eV lower in r²SCAN in 18 of 70 random defects, by 0.55 eV on average (19% of those formation energies) and up to 1.3. After two, a third round did so in 8 of 50 others, by 0.47 eV on average (23% of those formation energies) and up to 1.0. A state with fewer than two unpaired electrons had our DFT code's light search for lower electronic states, and its standard one lowered none of 180 such states. In 139 defects, VASP's r²SCAN levels on the same structures differed by 0.02 eV on average (0.8% of the first layer's HSE06 gap).", "notes": ["In charge +1 it lies 2.8 Å into the Ge from interface 2, Ge(001) under SiO₂.", "In charge −1 it lies 2.9 Å into the Ge from interface 2, Ge(001) under SiO₂."], "conventions": "Edges, levels and orbitals count from each functional's own valence edge of Ge, where that layer comes nearest to the defect. A formation energy has the Fermi level there, and exchanges atoms with H₂ molecules. Atoms keep their numbers in the clean stack. The near atoms' places count from the defect's centre, with z across the layers. Each is at its periodic image nearest that, so a bond may cross the cell's edge. An IAO charge is an atom's charge in our DFT code's intrinsic atomic orbitals. A distortion includes any shift of whole layers against each other, which so small a cell can exaggerate.", "band_edges_eV": {"HSE06": {"Ge": {"valence": 0.0, "conduction": 0.67}, "amorphous SiO₂": {"valence": -3.75, "conduction": 3.72}}, "HISS": {"Ge": {"valence": 0.0, "conduction": 0.93}, "amorphous SiO₂": {"valence": -4.26, "conduction": 4.28}}, "TASK": {"Ge": {"valence": 0.0, "conduction": 0.73}, "amorphous SiO₂": {"valence": -3.39, "conduction": 5.1}}, "r²SCAN": {"Ge": {"valence": 0.0, "conduction": 0.26}, "amorphous SiO₂": {"valence": -3.08, "conduction": 3.29}}, "G₀W₀ from HSE06, in the bulk crystal, on HSE06's scale, with no like correction to the defect's levels": {"known_error": "G₀W₀'s edges aren't shown to be better than the hybrids'.", "Ge": {"valence": -0.51, "conduction": 0.27}}}, "lowest held charges as the Fermi level rises through the gap of Ge": {"HSE06": ["+1", "0", "−1"], "HISS": ["+1", "0", "−1"], "TASK": ["+1", "0", "−1"], "r²SCAN": ["+1", "0", "−1"]}, "charge_transition_levels": [{"charges": "+1/0", "against Ge": {"in the gap": ["HSE06", "HISS", "TASK", "r²SCAN"]}, "in_HSE06": {"both_charges_can_be_the_lowest": true, "mass_weighted_distortion_angstrom_root_u": 9.0, "note": "The two charges differ in their bonds, so the distortion and any relaxation energy include that rebonding, which may have a barrier.", "from the edges of Ge, eV": {"under_conduction": 0.26}, "from the edges of amorphous SiO₂, eV": {"over_valence": 4.16, "under_conduction": 3.32}, "at the fixed atoms of charge +1": {"vertical_level_eV": 0.64, "relaxation_energy_eV": 0.24}, "at the fixed atoms of charge 0": {"vertical_level_eV": 0.27, "relaxation_energy_eV": 0.13}, "eV in a cell of twice the area": 0.54}}, {"charges": "0/−1", "eV": {"HSE06": 0.41, "HISS": 0.63, "TASK": 0.31, "r²SCAN": 0.18}, "against Ge": {"in the gap": ["HSE06", "HISS", "TASK", "r²SCAN"]}, "in_HSE06": {"both_charges_can_be_the_lowest": true, "mass_weighted_distortion_angstrom_root_u": 15.2, "note": "The two charges differ in their bonds, so the distortion and any relaxation energy include that rebonding, which may have a barrier.", "from the edges of Ge, eV": {"over_valence": 0.41, "under_conduction": 0.26}, "from the edges of amorphous SiO₂, eV": {"over_valence": 4.16, "under_conduction": 3.31}, "eV in a cell of twice the area": 0.37}}], "U = E(q+1) + E(q−1) − 2E(q), in eV, by q": {"0": {"HSE06": 0.01, "HISS": 0.07, "TASK": 0.03, "r²SCAN": 0.01}}, "charge_states": [{"charge": "+1", "in_HSE06": {"net_spin_moment_mu_B": 0, "atoms": [{"atom": "H202", "bonds_angstrom": {"Ge16": 1.696, "Ge24": 1.727}, "bond_angles_degrees": [167.6], "iao_charge": -0.09}, {"atom": "Ge16", "bonds_angstrom": {"H202": 1.696, "Ge21": 2.439, "Ge7": 2.466, "Ge6": 2.499}, "bond_angles_degrees": [92.4, 92.9, 99.7, 113.4, 119.2, 125.1], "iao_charge": 0.06, "iao_charge_in_the_clean_stack": -0.12}, {"atom": "Ge24", "bonds_angstrom": {"H202": 1.727, "Ge32": 2.431, "Ge27": 2.483, "Ge11": 2.484}, "bond_angles_degrees": [100.0, 102.3, 105.2, 108.5, 116.0, 121.6], "iao_charge": 0.16, "iao_charge_in_the_clean_stack": -0.01}], "new_bonds_angstrom": {"Ge16–H202": 1.7, "Ge24–H202": 1.73}, "broken_bonds_angstrom": {"Ge16–Ge24": 3.4}, "largest_move_of_a_host_atom_angstrom": {"within 5 Å": 0.48, "beyond": 0.14}, "localised_orbitals": [{"eV": 0.62, "spin": "both", "filling": 0.0, "share_on_the_near_atoms": 0.6, "largest_shares": {"Ge24": 0.16, "H202": 0.1}}], "included_correction_for_periodic_images_eV": 0.05, "near_atoms_angstrom": {"Ge24": [-0.55, 0.98, -0.4], "Ge27": [0.66, -0.69, 0.98], "H202": [-1.63, 0.06, -1.39], "Ge17": [2.07, -2.17, -0.32], "Ge32": [-2.15, 2.14, 1.01], "Ge11": [0.64, 2.38, -2.08], "Ge35": [2.1, 0.72, 2.39], "Ge38": [-0.79, -2.12, 2.35], "Ge16": [-2.45, -1.12, -2.29], "Ge3": [1.85, 0.51, -3.04], "O155": [0.53, -0.48, -3.68], "Ge6": [-0.35, -1.96, -3.34], "Ge12": [3.44, -0.83, -1.79], "Ge9": [0.79, -3.56, -1.89], "Ge28": [3.49, 2.11, 0.9], "Ge19": [2.1, 3.59, -0.51], "Ge21": [-3.66, -2.24, -0.49], "Ge7": [-3.8, 0.58, -3.47]}}, "change of HSE06's formation energy in a cell of twice the area, eV": 0.0, "higher_forms_without_the_electronic_search": {"r²SCAN": [{"net_spin_moment_mu_B": 0, "new_bonds_angstrom": {"Ge21–H202": 1.66, "Ge31–H202": 1.68}, "broken_bonds_angstrom": {"Ge21–Ge31": 3.31}}, {"eV_higher": 0.26, "net_spin_moment_mu_B": 0, "new_bonds_angstrom": {"Ge24–H202": 1.64, "Ge32–H202": 1.67}, "broken_bonds_angstrom": {"Ge24–Ge32": 3.24}}, {"eV_higher": 0.32, "net_spin_moment_mu_B": 0, "new_bonds_angstrom": {"Ge32–H202": 1.66, "Ge39–H202": 1.66}, "broken_bonds_angstrom": {"Ge32–Ge39": 3.31}}]}}, {"charge": "0", "formation_energy_eV": {"HSE06": 1.44, "HISS": 1.47, "r²SCAN": 1.32}, "in_HSE06": {"net_spin_moment_mu_B": 1, "atoms": [{"atom": "H202", "bonds_angstrom": {"Ge27": 1.688, "Ge24": 1.742}, "bond_angles_degrees": [167.3], "iao_charge": -0.07}, {"atom": "Ge24", "bonds_angstrom": {"H202": 1.742, "Ge32": 2.416, "Ge11": 2.461, "Ge16": 2.478}, "bond_angles_degrees": [97.8, 98.5, 100.1, 114.2, 119.2, 119.7], "iao_charge": 0.01, "iao_charge_in_the_clean_stack": -0.01}, {"atom": "Ge27", "bonds_angstrom": {"H202": 1.688, "Ge17": 2.384, "Ge38": 2.417, "Ge35": 2.425}, "bond_angles_degrees": [97.7, 106.6, 108.6, 111.8, 112.9, 117.1], "iao_charge": 0.04, "iao_charge_in_the_clean_stack": 0.0}], "new_bonds_angstrom": {"Ge24–H202": 1.74, "Ge27–H202": 1.69}, "broken_bonds_angstrom": {"Ge24–Ge27": 3.41}, "largest_move_of_a_host_atom_angstrom": {"within 5 Å": 0.51, "beyond": 0.14}, "hirshfeld_spins": {"Ge24": 0.26}, "hyperfine_couplings_MHz": [{"atom": "Ge27", "isotope": "Ge-73", "isotropic": -122.0, "principal_values": [-147.1, -109.6, -109.4]}, {"atom": "Ge24", "isotope": "Ge-73", "isotropic": -74.8, "principal_values": [-107.5, -58.6, -58.2]}, {"atom": "H202", "isotope": "H-1", "isotropic": -69.4, "principal_values": [-87.4, -87.1, -33.7]}, {"atom": "Ge23", "isotope": "Ge-73", "isotropic": -48.6, "principal_values": [-49.2, -48.9, -47.6]}], "localised_orbitals": [{"eV": 0.3, "spin": "up", "filling": 1.0, "share_on_the_near_atoms": 0.62, "largest_shares": {"Ge24": 0.2, "Ge27": 0.15, "H202": 0.12, "Ge29": 0.03}}], "included_correction_for_periodic_images_eV": 0.0, "near_atoms_angstrom": {"H202": [0.0, 0.0, 0.0], "Ge27": [0.82, -0.89, 1.18], "Ge24": [-1.09, 0.99, -0.93], "Ge17": [2.12, -2.24, -0.29], "Ge32": [-2.17, 2.1, 0.93], "Ge16": [-2.3, -0.81, -2.13], "Ge11": [0.53, 2.4, -2.14], "Ge35": [2.16, 0.7, 2.43], "Ge38": [-0.79, -2.2, 2.42], "Ge3": [1.83, 0.54, -3.05], "Ge6": [-0.38, -1.88, -3.3], "O155": [0.68, -0.55, -3.8], "Ge12": [3.41, -0.8, -1.75], "Ge9": [0.77, -3.53, -1.89], "Ge19": [2.04, 3.56, -0.55], "Ge28": [3.47, 2.1, 0.88], "Ge21": [-3.6, -2.16, -0.53]}}, "change of HSE06's formation energy in a cell of twice the area, eV": 0.14, "higher_forms_without_the_electronic_search": {"r²SCAN": [{"eV_higher": 0.24, "net_spin_moment_mu_B": 1, "new_bonds_angstrom": {"Ge16–H202": 1.6}, "broken_bonds_angstrom": {"Ge7–Ge16": 2.93}}, {"eV_higher": 0.61, "net_spin_moment_mu_B": 1, "new_bonds_angstrom": {"Ge24–H202": 1.65}}]}}, {"charge": "−1", "formation_energy_eV": {"HSE06": 1.85, "HISS": 2.1, "r²SCAN": 1.51}, "in_HSE06": {"net_spin_moment_mu_B": 0, "atoms": [{"atom": "H202", "bonds_angstrom": {"Ge24": 1.547}, "iao_charge": -0.05}, {"atom": "Ge16", "bonds_angstrom": {"Ge7": 2.46, "Ge21": 2.476, "Ge6": 2.48}, "bond_angles_degrees": [103.3, 107.0, 116.1], "iao_charge": -0.22, "iao_charge_in_the_clean_stack": -0.12}, {"atom": "Ge24", "bonds_angstrom": {"H202": 1.547, "Ge32": 2.421, "Ge27": 2.471, "Ge11": 2.477}, "bond_angles_degrees": [105.2, 105.7, 107.3, 109.8, 111.5, 116.7], "iao_charge": 0.03, "iao_charge_in_the_clean_stack": -0.01}], "new_bonds_angstrom": {"Ge24–H202": 1.55}, "broken_bonds_angstrom": {"Ge16–Ge24": 4.3}, "largest_move_of_a_host_atom_angstrom": {"within 5 Å": 1.55, "beyond": 0.22}, "included_correction_for_periodic_images_eV": 0.04, "near_atoms_angstrom": {"Ge24": [-0.68, 0.87], "Ge27": [0.65, -0.65, 0.98], "H202": [-1.62, -0.05, -1.26], "Ge17": [2.04, -2.17, -0.29], "Ge11": [0.59, 2.34, -1.98], "Ge32": [-2.13, 2.15, 1.02], "Ge38": [-0.79, -2.11, 2.34], "Ge35": [2.1, 0.72, 2.4], "Ge3": [1.84, 0.52, -2.99], "O155": [0.55, -3.7], "Ge6": [-0.47, -1.85, -3.36], "Ge12": [3.43, -0.83, -1.75], "Ge9": [0.75, -3.48, -1.91], "Ge19": [2.07, 3.58, -0.49], "Ge28": [3.48, 2.11, 0.91], "Ge21": [-3.59, -2.13], "Ge16": [-2.91, -1.85, -2.92], "Ge7": [-3.73, 0.4, -3.48]}}, "change of HSE06's formation energy in a cell of twice the area, eV": 0.1, "higher_forms_without_the_electronic_search": {"HSE06": [{"eV_higher": 0.07, "net_spin_moment_mu_B": 0, "new_bonds_angstrom": {"Ge31–H202": 1.65}}], "r²SCAN": [{"eV_higher": 0.16, "net_spin_moment_mu_B": 0, "new_bonds_angstrom": {"Ge16–H202": 1.63}, "broken_bonds_angstrom": {"Ge7–Ge16": 2.84}}, {"eV_higher": 0.19, "net_spin_moment_mu_B": 0, "new_bonds_angstrom": {"Ge31–H202": 1.64}}, {"eV_higher": 0.29, "net_spin_moment_mu_B": 0, "new_bonds_angstrom": {"Ge21–H202": 1.64}, "broken_bonds_angstrom": {"Ge13–Ge21": 2.83}}, {"eV_higher": 0.33, "net_spin_moment_mu_B": 0, "new_bonds_angstrom": {"Ge24–H202": 1.65}, "broken_bonds_angstrom": {"Ge11–Ge24": 2.84}}]}}], "agreement_of_the_functionals": {"formation_energies_of_one_sign": "3 of 3"}, "run_times": ["r²SCAN relaxation in our DFT code, 23 runs (201 to 202 atoms): 65 to 1,006 s each on 16 vCPUs (AMD EPYC, AMD EPYC 9755, Intel Xeon, Intel Xeon 6975P-C, Intel Xeon Platinum 8488C).", "search of the defect's forms with the learned potential PET-MAD, 2 runs (202 atoms): 322 to 360 s each on 16 vCPUs (AMD EPYC).", "r²SCAN single point with a search for lower states in our DFT code, 4 runs (201 to 202 atoms): 143 to 301 s each on 16 vCPUs (AMD EPYC).", "r²SCAN rough single points on the proposed forms in our DFT code, 4 runs (202 atoms): 34 to 169 s each on 16 vCPUs (AMD EPYC, Intel Xeon, Intel Xeon 6975P-C).", "relaxations with a learned potential, and not DFT, 6 runs (202 atoms): 6 to 11 s each on one shared H100.", "HSE06 relaxation in our DFT code, 5 runs (201 to 202 atoms): 295 to 1,243 s each on 16 vCPUs (AMD EPYC, Intel Xeon, Intel Xeon 6975P-C).", "HSE06 single point with a search for lower states in our DFT code (201 atoms): 45 s on one H200.", "HSE06 relaxation in our DFT code, 3 runs (202 atoms): 331 to 616 s each on 32 vCPUs (AMD EPYC, Intel Xeon).", "HSE06 single point with a search for lower states in our DFT code, 6 runs (202 atoms): 698 to 1,339 s each on 32 vCPUs (AMD EPYC, Intel Xeon).", "HISS single point with a search for lower states in our DFT code, 3 runs (202 atoms): 787 to 2,177 s each on 32 vCPUs (AMD EPYC, Intel Xeon).", "HISS single point with a search for lower states in our DFT code (201 atoms): 64 s on one H200.", "TASK single point with a search for lower states in our DFT code, 4 runs (201 to 202 atoms): 155 to 605 s each on 16 vCPUs (AMD EPYC, Intel Xeon).", "HSE06 relaxation in our DFT code (402 atoms): 1,641 s on 60 vCPUs (AMD EPYC).", "HSE06 relaxation in our DFT code, 3 runs (403 atoms): 44 to 83 s each on one H100."]}